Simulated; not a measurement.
{"film": "amorphous In–Ga oxide (In:Ga = 1:2)", "defect": "an oxygen vacancy", "method": "Plane-wave PAW DFT in VASP 6.6.1, with the potentials In_d, Ga_d_GW, Zn, O and H, at 450 eV, in a periodic amorphous cell of about 72 metal atoms, made self-consistent at the one k-point (¼, ¼, ¼). Each run begins with a rough one in PBEsol, which in a charged cell gives a BRMIX warning, as it starts from neutral atoms. Every run is a single point at a structure that r²SCAN relaxed in our DFT code, in a cell that a learned potential had quenched. A defect's structure is a minimum from a search about one site. It needn't be the lowest there, nor its charge the stable one. The cell has one defect for about 100 O, and a uniform background cancels any charge. Its O are matched to the perfect film's by the least movement, which also names any vacant site, and a distance from the defect is from the nearest of that site and its H. r²SCAN and LAK are meta-GGAs, and HSE06 is a screened hybrid. A hyperfine coupling, as ESR or ENDOR sees it, is between the cell's one unpaired electron and a nucleus, with the atoms at rest, scalar relativity and no spin–orbit coupling. It has an isotropic (Fermi contact) part and a dipolar one, and its principal values include both. The core's polarisation is included for O, and left out for the metals. The nuclear g-factors are 5.586 for ¹H, −0.758 for ¹⁷O, 1.231 for ¹¹⁵In, 1.344 for ⁶⁹Ga and 0.350 for ⁶⁷Zn, from PySCF's table. An atom's spin is that within its own sphere, so the atoms' spins add up to less than one, and H's small sphere holds only about 37% of a neutral H atom's. The spread is the share of the atoms over which the spin lies, by the participation ratio of their spins' sizes. The pattern's standard deviation is that in field of all the ESR lines together, resolved splittings included, from the couplings of all the cell's In, Ga and H, taken as those isotopes, over all directions, at a g of 2 and in a much greater field. It isn't one line's width, and where one nucleus gives most of it, ESR may see separate lines. In, Ga and Zn count as bonded to O within 2.65, 2.35 and 2.5 Å, and to H within 2.45, 2.2 and 2.25, and H to O within 1.3.", "film's_making": "The film is modelled by 8 cubic, periodic and stoichiometric cells of 180 atoms, with no surface and no hydrogen of their own. A learned potential cooled each from a melt, at 10 K/ps from 1,900 to 700 K, at no pressure. r²SCAN relaxed the cells to zero pressure, though a cube keeps a shear stress of about 1 GPa, and aged them: it put a vacancy (neutral, and +2) or a proton at each O, or a hydride beside each metal atom, relaxed, undid that and relaxed again, and kept any form that was over 0.04 eV lower with no O–O or metal–metal bond. A wider search can still find lower ones. A sputtered or ALD film isn't made so, and its structure may differ.", "known_errors": "Such a form is almost never the stable one, and many sites have none. Of about 2,100, 99% lay over the mean of the two neighbouring charges in HSE06, and a neutral H atom by 1.7 to 3.2 eV. In eight small radicals in r²SCAN, each element's largest principal values were on average within 3% of those of PySCF with all electrons. In another, whose spin lies in a p orbital of O, r²SCAN's isotropic part there was 50% too large, and HSE06's 4%. At a Zn with spin in its d shell, the core's term that is left out can exceed the isotropic coupling. In six defects' cells in r²SCAN, four k-points moved the largest isotropic coupling by at most 3%, though in three the gap closed, so a larger cell, which wasn't tried, might not hold the electron so. LAK's and HSE06's values are at r²SCAN's structure, and would differ at their own. No second code has repeated a film.", "lab_check": "Against the largest principal values at ten nuclei, of interstitial Zn in ZnSe, H in CaF₂, muonium in MgO and the radicals ZnH, GaO and InO, HSE06's median miss was 5%, with eight within 30%, which passes our bars of 15% and three quarters. r²SCAN's was 5%, and LAK's 6%. But the only Ga and In among them, in GaO and InO, were 46 and 68% too small in HSE06, 30 and 44% in r²SCAN, and 10 and 12% in LAK. We found no measured coupling of a vacancy, or in a film.", "series": "Hyperfine couplings: oxygen vacancies in amorphous In–Ga oxide (In:Ga = 1:2)", "cell": {"name": "cell 6, site 92", "atoms_with_no_defect": "In24 Ga48 O108", "side_Å": 13.07, "film's_density_g/cm³": 5.82}, "charge": "+1", "metals_about_the_vacant_site_in_the_perfect_film": "Ga2", "atoms_within_4_Å_of_the_defect_or_described_below,_by_their_numbers_in_this_cell,_xyz_in_Å": "the vacant site: 0.00 0.00 0.00; Ga 36: -1.34 0.53 0.98; Ga 32: 0.79 1.60 -0.58; O 121: 2.12 0.43 -0.87; Ga 25: 2.01 -1.55 -0.73; O 146: -2.52 0.99 -0.28; O 143: 2.13 -1.27 1.13; O 116: 0.63 -1.72 -2.10; O 176: 0.18 1.65 -2.39; O 118: -1.96 -0.72 2.18; O 165: -0.85 1.74 2.34; O 115: 1.95 1.54 1.95; O 125: -1.62 -0.39 -2.71; In 19: -1.40 -2.41 -1.79; O 174: -0.53 -3.08 1.32; O 175: -2.77 -1.99 -0.36; O 88: 1.21 3.35 -0.20; In 17: -2.08 1.76 -2.32; In 18: 0.98 -2.30 2.56; In 12: 0.40 -0.19 -3.57; Ga 33: 0.69 1.30 3.29; Ga 71: 3.12 0.12 1.87; O 94: 0.76 -0.53 3.67; In 0: -4.54 1.57 -0.06; Ga 34: 3.41 0.64 -2.26", "electrons": "one more than O²⁻, OH⁻, H⁻ and H₂ need", "spin's_spread": {"r²SCAN": 0.044, "LAK": 0.044, "HSE06": 0.039}, "atom_with_the_most_spin_in_its_sphere": {"r²SCAN": "Ga 32", "LAK": "Ga 32", "HSE06": "Ga 32"}, "nuclei,_which_are_any_H_and_the_atoms_with_the_most_spin_or_contact_density": [{"nucleus": "⁶⁹Ga of atom 32", "neighbours": "O at 1.79, 1.84 and 1.91 Å; nearest metal Ga at 2.85 Å", "from_the_defect_Å": 1.88, "in_the_perfect_film": "O at 1.81, 1.83, 1.86 and 1.92 Å; nearest metal Ga at 3.06 Å", "moved_from_there_Å": 0.16, "spin_in_s,_p_and_d": {"r²SCAN": "0.061 0.094 0.011", "LAK": "0.061 0.093 0.011", "HSE06": "0.063 0.098 0.012"}, "isotropic_coupling_MHz": {"r²SCAN": 1144, "LAK": 1153, "HSE06": 1169}, "principal_values_MHz": {"r²SCAN": [1080, 1084, 1268], "LAK": [1086, 1089, 1285], "HSE06": [1104, 1106, 1298]}}, {"nucleus": "⁶⁹Ga of atom 36", "neighbours": "O at 1.79, 1.83 and 1.88 Å; nearest metal Ga at 2.85 Å", "from_the_defect_Å": 1.74, "in_the_perfect_film": "O at 1.79, 1.81, 1.82 and 1.93 Å; nearest metal Ga at 2.98 Å", "moved_from_there_Å": 0.22, "spin_in_s,_p_and_d": {"r²SCAN": "0.036 0.073 0.016", "LAK": "0.036 0.070 0.016", "HSE06": "0.037 0.076 0.017"}, "isotropic_coupling_MHz": {"r²SCAN": 668, "LAK": 660, "HSE06": 673}, "principal_values_MHz": {"r²SCAN": [612, 619, 772], "LAK": [602, 608, 771], "HSE06": [616, 622, 780]}}, {"nucleus": "¹⁷O of atom 146", "neighbours_(and_how_many_O_each_metal_has)": "Ga at 1.79 Å (3 O), In at 2.12 Å (5 O), In at 2.22 Å (7 O)", "from_the_defect_Å": 2.72, "in_the_perfect_film": "Ga at 1.81 Å (4 O), In at 2.05 Å (5 O), In at 2.22 Å (7 O)", "moved_from_there_Å": 0.11, "spin_in_s,_p_and_d": {"r²SCAN": "0.005 0.075 0.000", "LAK": "0.006 0.078 0.000", "HSE06": "0.006 0.072 0.000"}, "isotropic_coupling_MHz": {"r²SCAN": -45.4, "LAK": -49.1, "HSE06": -43.6}, "principal_values_MHz": {"r²SCAN": [-29.9, -30.7, -75.6], "LAK": [-34.5, -34.7, -78.1], "HSE06": [-28.4, -29.5, -72.8]}}, {"nucleus": "¹⁷O of atom 165", "neighbours_(and_how_many_O_each_metal_has)": "Ga at 1.87 Å (4 O), Ga at 1.88 Å (3 O), Ga at 2.05 Å (5 O)", "from_the_defect_Å": 3.03, "in_the_perfect_film": "Ga at 1.86 Å (4 O), Ga at 1.93 Å (4 O), Ga at 2.00 Å (5 O)", "moved_from_there_Å": 0.12, "spin_in_s,_p_and_d": {"r²SCAN": "0.004 0.077 0.000", "LAK": "0.004 0.078 0.000", "HSE06": "0.004 0.072 0.000"}, "isotropic_coupling_MHz": {"r²SCAN": -32.1, "LAK": -36.3, "HSE06": -30.7}, "principal_values_MHz": {"r²SCAN": [-16.3, -16.8, -63.1], "LAK": [-21.3, -21.8, -65.9], "HSE06": [-15.6, -16.1, -60.5]}}, {"nucleus": "¹¹⁵In of atom 0", "neighbours": "O at 2.12, 2.13, 2.15, 2.16 and 2.22 Å; nearest metal Ga at 3.15 Å", "from_the_defect_Å": 4.81, "in_the_perfect_film": "O at 2.05, 2.11, 2.17, 2.17 and 2.24 Å; nearest metal Ga at 3.13 Å", "moved_from_there_Å": 0.04, "spin_in_s,_p_and_d": {"r²SCAN": "0.004 0.004 0.003", "LAK": "0.005 0.005 0.002", "HSE06": "0.004 0.004 0.002"}, "isotropic_coupling_MHz": {"r²SCAN": 128, "LAK": 121, "HSE06": 114}, "principal_values_MHz": {"r²SCAN": [121, 122, 141], "LAK": [113, 115, 134], "HSE06": [107, 108, 126]}}, {"nucleus": "⁶⁹Ga of atom 34", "neighbours": "O at 1.87, 1.90, 1.93, 1.98 and 2.02 Å; nearest metal Ga at 2.86 Å", "from_the_defect_Å": 4.14, "in_the_perfect_film": "O at 1.85, 1.86, 1.91, 2.02 and 2.05 Å; nearest metal Ga at 2.85 Å", "moved_from_there_Å": 0.11, "spin_in_s,_p_and_d": {"r²SCAN": "0.002 0.002 0.002", "LAK": "0.002 0.003 0.002", "HSE06": "0.002 0.002 0.001"}, "isotropic_coupling_MHz": {"r²SCAN": 37.6, "LAK": 35.9, "HSE06": 35.0}, "principal_values_MHz": {"r²SCAN": [35.1, 35.4, 42.4], "LAK": [33.1, 33.4, 41.1], "HSE06": [32.6, 32.8, 39.6]}}], "ESR_pattern's_standard_deviation_mT": {"whole": {"r²SCAN": 54.8, "LAK": 54.8, "HSE06": 55.4}, "without_the_nucleus_that_adds_most": {"r²SCAN": 30.1, "LAK": 29.5, "HSE06": 29.6}}, "run_times": ["r²SCAN single point with spin, and hyperfine couplings, in VASP (179 atoms): 1,369 s on 16 vCPUs (Intel Xeon).", "LAK single point with spin, and hyperfine couplings, in VASP (179 atoms): 3,233 s on 16 vCPUs (AMD EPYC).", "HSE06 single point with spin, and hyperfine couplings, in VASP (179 atoms): 4,419 s on 32 vCPUs (AMD EPYC)."]}